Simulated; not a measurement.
{"formula": "Li2Ba2SbAs", "space_group": "P-6m2", "property": "point defect", "of": {"defect": "Sb on As's site"}, "method": {"name": "r²SCAN+rVV10 supercell at one k-point, searched from several starting structures in PBEsol, corrected for its size, and set against HSE06's band edges", "program": "VASP 6.6.1, with our DFT code for the band edges and the permittivity, and pydefect 0.10.1 for the correction"}, "notes": ["Charges from +2 to −2 were calculated, in a supercell of 48 atoms whose images lie 9.5 Å apart. There, at one mean-value k-point, away from Γ, VASP relaxed 15 defect structures with PBEsol, and then, with r²SCAN+rVV10, the best at each charge that the defect held. A relaxation stops, often at its first step in the second functional, once it is predicted to gain under 4 meV more in the first or 8 meV in the second, and that gain is counted. One that runs out of steps may have up to 50 meV left. The size correction (after Kumagai and Oba) uses a static permittivity of 17 to 29 by axis.", "An electron that might trap itself beside it wasn't sought. Only the nearest neighbours are listed, so longer bonds may be left out.", "The remaining notes are on the crystal's structure and ground state.", "Without spin–orbit coupling, a narrow gap in r²SCAN+rVV10 of a compound of Sb, Te, Hg or Tl can be too wide as well as too narrow.", "With spin–orbit coupling a gap in r²SCAN+rVV10 is usually too narrow, so it needn't be nearer the real one than the gap without."], "values": {"host_band_gap_eV": 1.34, "stable_charges": [0], "transition_levels": [], "formation_energy_with_fermi_level_at_valence_band_top_eV": {"0": 0.22, "-1": 1.85, "-2": 3.62}, "formation_energy_with_fermi_level_in_mid_gap_eV": 0.22}, "structure": {"cell": {"a": 4.76, "c": 8.955}, "sites": [["Li", "1a", 0, 0, 0], ["Li", "1d", "1/3", "2/3", 0.5], ["Ba", "2i", "2/3", "1/3", 0.2402], ["Sb", "1b", 0, 0, 0.5], ["As", "1c", "1/3", "2/3", 0]], "relaxed_in": "r²SCAN+rVV10", "starting_structure": "a calculated one from the Open Quantum Materials Database"}, "ground_state": {"method": "r²SCAN+rVV10", "program": "our DFT code", "energy_above_hull_meV_per_atom": 14, "magnetic_order": "none"}, "notes_on_the_results": {"notes": ["Aligned by the mean electrostatic potential, HSE06's valence-band top lies 0.20 eV below r²SCAN+rVV10's, and its conduction-band bottom 0.12 eV above r²SCAN+rVV10's, whose gap is 1.03 eV with the supercell's settings. These values leave out spin–orbit coupling, which narrows the ground state's gap by 0.16 eV. Unless it is said below, a deep level stays put while those edges move, so its depth changes by that edge's shift.", "The defect is neutral at every Fermi level, with no level in the gap. No negative state was found to be stable in the gap (though the crossing (0/−1) lies only 0.28 eV inside the conduction band).", "At a charge of 0, it has 3 Li at 2.84 Å and 6 Ba at 3.55 Å, where As had 3 Li at 2.75 Å and 6 Ba at 3.49 Å.", "These energies put the crystal 14 meV per atom above its competing phases of other formulas, which is within the functional's error, so it is taken as level with them, which narrows the chemical potentials' range or fixes them."], "on_the_method": {"known_error": "This sort of defect wasn't checked systematically, but donors' levels deeper than 0.1 eV were 0.4 eV from measured ones on average, and anion vacancies' 0.6 eV; formation energies were 0.5 eV off for Schottky and Frenkel pairs, nearly all in halides, and a like calculation of neutral oxygen vacancies was 0.8 eV off."}}, "run_times": {"this_property": ["Our DFT code, r²SCAN single point, 2 runs (6 atoms): 8 s (75 k-points) and 16 s (320 k-points) on 4 vCPUs (Intel Xeon).", "Our DFT code, r²SCAN single point with band energies, 3 runs (6 atoms): from 9 s (75 k-points, bands at 18 k-points) to 17 s (75 k-points, bands at 56 k-points) on 4 vCPUs (Intel Xeon), summing to 39 s.", "Our DFT code, HSE06 single point with band energies (6 atoms, 108 k-points, bands at 1 k-point): 53 s on 16 vCPUs (Intel Xeon).", "Our DFT code, r²SCAN DFPT Γ-point phonons, permittivity and Born charges with their ground state (6 atoms, 196 k-points, further k-points of its own for the field's response): 49 s on 16 vCPUs (Intel Xeon).", "pydefect, finite-size charge corrections, 17 runs: 2 to 3 s each on 4 vCPUs, summing to 42 s.", "Its runs, timed or not, include those on the perfect crystal, and any on an element, but not those behind its hull of competing phases."]}}